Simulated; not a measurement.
{"subject": "Diffusion of one Ta adatom on bare α-Al₂O₃(0001)", "series": ["Adatoms on bare α-Al₂O₃(0001), in which the adatom changes", "Ta adatoms on bare faces of compounds and semiconductors, in which the substrate changes"], "substrate": "The cell has Al₅₆O₈₄ and one adatom, in 12.58 × 12.58 Å at 120°, and is 22.3 Å high. The slab was cut from the bulk crystal, with 4 Al–O₃–Al layers, of which the lowest is held. Its back is bare. Its lattice constants are r²SCAN+rVV10's. The clean slab was relaxed in each semilocal method, also from one random shake, which found nothing lower by over 0.02 eV.", "method": {"r²SCAN+rVV10": "Plane-wave PAW in the DFT code, with a cutoff of 570 eV (the middle of a smooth one), 2 × 2 k-points centred on Γ, Gaussian smearing of 0.01 eV extrapolated to zero, and a dipole correction. Spin is collinear, with a free moment. Each site and saddle is converged to 0.03 eV/Å on DFT's own forces, and each saddle's DFT curvature along its path is negative or nearly zero, unless a doubt says otherwise. Forces had an SCF tolerance of 1e-6 eV an atom, which is looser than the default. Each energy had the default, and the program's search for lower electronic states.", "rev-vdW-DF2": "Converged in the same way in the same cell, with a cutoff of 510 eV. Its points began at r²SCAN+rVV10's, and it had no search of its own for other sites or paths.", "PBEsol": "Converged in the same way in the same cell, with a cutoff of 510 eV. Its points began at r²SCAN+rVV10's, and it had no search of its own for other sites or paths.", "HSE06+D3(BJ)": "Single points on r²SCAN+rVV10's structures, at 510 eV, with the search for lower electronic states. D3 has its published weights, under which its coefficients can jump along a path, so the barriers are HSE06's without it. Only each route's highest saddle was repeated.", "search": "The learned potential PET-MAD-S v1.6.0 and then PET-OMat-S v1.0.0, corrected to this case's 89 r²SCAN+rVV10 points, proposed the structures. From 11 unlike places it found 4 sites and traced 7 paths between sites. Exchange with the surface's atoms isn't covered. Every energy here is DFT's, but which sites a saddle joins, and the stability of each point in other directions, rest on that corrected potential. Routes that stop at a minimum beneath the surface weren't sought.", "left_out": "The energies have no zero-point or thermal part, and no spin–orbit coupling. The cell is neutral, and the surface has no defects but those named."}, "known_errors": ["Against 87 measured barriers on flat faces, mostly of metals, r²SCAN+rVV10's median error is 26% (0.08 eV), more often too high than too low, which misses our mark of 20%. Between cases that share an adatom or a substrate and differ by over 0.1 eV, it has the right order in 169 of 186 pairs, with a mean error of 47% of the mean difference. The measurements have errors too, and those of different laboratories sometimes differ severalfold. Only 9 of them aren't on metals (Ge(001), Si(001), TiO2(110), graphene), and there the median error is 31% (0.09 eV), or 26% in PBEsol.", "Against 26 measured adsorption energies of metal atoms, nearly all on metals, r²SCAN+rVV10's median error is 26% (0.53 eV; always guessing the measured median gives 15%), and it binds too strongly in 21. That misses our mark of 10%.", "A harder search from other starts, begun on another potential, was made for 19 random cases of this sort (4 slower ones, on the less symmetric faces above all, had not ended, and may do worse). It changed 1 of 18 barriers by over 0.03 eV (+0.12 eV), and 3 more had a value in only one of the searches. Rearranged structures are only met by chance, and it met one over 0.1 eV below the usual search's lowest in 4 of those cases. In one its lowest site was 0.1 eV (3%) lower.", "Thicker or wider slabs of this sort weren't tried with an adatom."], "meanings": "An adsorption energy is from the clean slab and the free atom, and is negative where the atom binds. A barrier for hopping is the highest saddle on the lowest route that was found from the adatom's lowest site to a copy of it, less that site's energy. A structure counts as rearranged, and not as a site, if an atom of the slab has left its place, or if the adatom lies over 2 Å below where it would touch the slab from above (by covalent radii).", "doubts": ["Some of these results are doubtful; see the notes after them."], "energies_eV": {"barrier for hopping, in the easiest direction": {"r²SCAN+rVV10": 1.237, "rev-vdW-DF2": 1.334, "PBEsol": 1.421, "HSE06": 1.311}, "adsorption energy": {"r²SCAN+rVV10": -3.797, "rev-vdW-DF2": -3.748, "PBEsol": -4.061, "HSE06+D3(BJ)": -3.665}}, "agreement_between_methods": ["The barrier for hopping spans 0.184 eV among these 4 methods, or 14% of their mean size.", "The adsorption energy spans 0.396 eV among these 4 methods, or 10% of their mean size.", "They agree on the sign of each energy that more than one of them gives."], "rates_per_second": {"about": "At 25, 100, 250 and 400 °C, for crossing one copy of that saddle from the site that its barrier counts from, by transition-state theory with no tunnelling or recrossing. Every method takes r²SCAN+rVV10's prefactors, which treat the adatom alone, on a held slab, as a quantum harmonic oscillator. The prefactors haven't been checked against measurements, and an error of 0.1 eV in a barrier changes a rate 49-fold at 25 °C and 5.6-fold at 400 °C.", "hopping, in the easiest direction": {"prefactor": "5.8e12, 5.7e12, 5.6e12, 5.6e12 (from vibrations of 3.3, 3.6 and 5.7 THz at the site, and 2.8 and 4.3 THz across the saddle)", "r²SCAN+rVV10": "7.1e-9, 1.1e-4, 6.8e0, 3.1e3", "rev-vdW-DF2": "1.6e-10, 5.5e-6, 7.9e-1, 5.8e2", "PBEsol": "5.5e-12, 3.7e-7, 1.2e-1, 1.3e2", "HSE06": "4.0e-10, 1.1e-5, 1.3e0, 8.6e2", "fastest_over_slowest": "1.3e3, 3.1e2, 59, 24"}}, "routes_in_r²SCAN+rVV10": {"barrier for hopping, in the easiest direction": "Routes of this height span the whole plane. On the corrected potential one of them has 6 moves, of 2.3, 0.2, 0.2, 2.3, 0.3 and 0.0 Å, and advances by (4.5, -1.6) Å. A move of under 0.3 Å is the surface's own rearrangement, such as a dimer's flip."}, "sites_and_saddles_in_r²SCAN+rVV10": {"lowest site": {"nearest_neighbours_A": "1 O at 2.08, 2 O at 2.15, 1 Al at 2.76, 1 Al at 2.78, 1 Al at 2.93", "height_over_the_clean_slab's_outermost_atom_A": 1.36, "most_displaced_atom_of_the_slab": "Al, by 0.60 Å", "adatom's_Bader_charge_e": 0.73, "adatom's_Hirshfeld_moment_muB": 1.33, "cell's_moment_muB": 1.0, "highest_filled_and_lowest_empty_level_at_the_sampled_k_points_from_the_vacuum_eV": {"r²SCAN+rVV10": [-4.19, -3.06], "HSE06+D3(BJ)": [-4.37, -2.74]}, "atoms_around_the_adatom_A": "Ta 0.00 0.00 0.00; O 1.24 -0.35 -1.64; O -1.19 -0.81 -1.59; O -0.38 1.51 -1.48; Al 2.56 0.64 -0.82; Al -0.97 -2.46 -0.84; Al -0.10 0.09 -2.93; O 0.50 -3.03 -1.57; Al 1.65 -1.97 -2.41; Al -1.92 2.25 -1.96; O 2.32 2.23 -1.52; Al 0.82 2.68 -2.33; Al -2.81 -0.41 -2.36; O -3.17 1.13 -1.55; O 0.29 -1.48 -3.75; O 1.05 1.29 -3.72; O -1.70 0.62 -3.67; O 3.15 -2.34 -1.49"}, "saddle of the hop": {"energy_over_the_lowest_site_eV": 1.237, "nearest_neighbours_A": "1 O at 2.07, 1 O at 2.50, 1 Al at 2.68, 1 O at 2.72, 1 Al at 2.87, 1 Al at 3.04", "height_over_the_clean_slab's_outermost_atom_A": 1.66, "most_displaced_atom_of_the_slab": "Al, by 0.44 Å", "adatom's_Bader_charge_e": 0.4, "adatom's_Hirshfeld_moment_muB": 2.74, "cell's_moment_muB": 3.0, "highest_filled_and_lowest_empty_level_at_the_sampled_k_points_from_the_vacuum_eV": {"r²SCAN+rVV10": [-4.05, -2.99], "HSE06+D3(BJ)": [-4.35, -2.78]}, "adatom's_rough_share_of_the_motion_along_the_path": 0.84, "atoms_around_the_adatom_A": "Ta 0.00 0.00 0.00; O 0.56 0.73 -1.85; O -0.20 -1.79 -1.73; Al -1.86 -1.36 -1.37; O -2.01 0.31 -1.81; Al 1.86 1.81 -1.23; Al 0.93 -0.81 -2.77; O 2.41 -1.21 -1.81; Al -0.89 1.28 -3.03; O -1.10 2.72 -1.81; O 3.36 1.21 -1.81; O -0.47 -0.31 -3.98; O 1.55 3.40 -1.80"}, "other site 1": {"energy_over_the_lowest_site_eV": 0.072, "nearest_neighbours_A": "1 O at 2.06, 2 O at 2.14, 1 Al at 2.80, 1 Al at 2.82, 1 Al at 2.97", "height_over_the_clean_slab's_outermost_atom_A": 1.36, "most_displaced_atom_of_the_slab": "Al, by 0.48 Å", "adatom's_Bader_charge_e": 0.62, "adatom's_Hirshfeld_moment_muB": 1.16, "cell's_moment_muB": 1.0, "highest_filled_and_lowest_empty_level_at_the_sampled_k_points_from_the_vacuum_eV": {"r²SCAN+rVV10": [-4.36, -3.2]}, "atoms_around_the_adatom_A": "Ta 0.00 0.00 0.00; O 1.26 -0.37 -1.60; O -1.16 -0.82 -1.60; O -0.33 1.50 -1.49; Al -0.95 -2.48 -0.90; Al 2.60 0.64 -0.89; Al -0.09 0.08 -2.96; Al -1.91 2.16 -1.12; O 0.55 -3.05 -1.56; Al 1.69 -1.99 -2.42; O 2.33 2.22 -1.54; O -3.16 1.10 -1.52; Al 0.84 2.67 -2.39; Al -2.78 -0.42 -2.41; O 0.32 -1.51 -3.74; O 1.08 1.25 -3.71; O -1.68 0.55 -3.71"}}, "clean_surface": {"band_edges_on_a_Γ_centred_3x3_mesh_from_the_vacuum_eV": {"r²SCAN+rVV10": [-6.64, -1.28], "HSE06+D3(BJ)": [-7.36, -1.19]}, "the_same_at_the_k_points_of_the_adatom's_runs,_which_can_miss_the_edges": {"r²SCAN+rVV10": [-6.65, -1.28], "HSE06+D3(BJ)": [-7.36, -1.19]}}, "free_atom": {"moment_muB": {"r²SCAN+rVV10": 3.0, "rev-vdW-DF2": 3.0, "PBEsol": 3.0, "HSE06+D3(BJ)": 3.0}}, "notes_on_the_results": {"doubts": ["In r²SCAN+rVV10, rev-vdW-DF2, PBEsol and HSE06+D3(BJ) the spin differs between a site and its saddle. The barrier assumes that it changes freely, and a crossing of the two states elsewhere on the path could lie higher."]}, "run_times": ["r²SCAN+rVV10 relaxation of a clean slab (140 atoms): 122 s on 16 vCPUs (AMD EPYC).", "search for sites and paths on the learned potential PET-MAD-S v1.6.0 (141 atoms): 1,808 s on 16 vCPUs (AMD EPYC).", "r²SCAN+rVV10 single points that steer the search in the DFT code, 19 runs (141 atoms): 105 to 851 s each on 16 vCPUs (AMD EPYC, AMD EPYC 9755, Intel Xeon, Intel Xeon 6975P-C, Intel Xeon Platinum 8259CL, Intel Xeon Platinum 8488C).", "search for sites and paths on the learned potential PET-OMat-S v1.0.0, corrected to the DFT points so far, 7 runs (141 atoms): 628 to 7,183 s each on 16 vCPUs (AMD EPYC, Intel Xeon).", "r²SCAN+rVV10 points that settle a minimum, and its search for lower states, in the DFT code, 2 runs (141 atoms): 1,863 to 2,681 s each on 16 vCPUs (AMD EPYC, Intel Xeon).", "r²SCAN+rVV10 points that settle a saddle, and its search for lower states, in the DFT code, 5 runs (141 atoms): 754 to 3,497 s each on 16 vCPUs (AMD EPYC, AMD EPYC 9755).", "r²SCAN+rVV10 single point of a clean slab, with the search for lower states, in the DFT code (140 atoms): 86 s on 16 vCPUs (AMD EPYC).", "r²SCAN+rVV10 states of a free atom in the DFT code (1 atoms): 64 s on 8 vCPUs (AMD EPYC).", "r²SCAN+rVV10 single point of a clean slab, for its band edges, in the DFT code (140 atoms): 7 s on one H200.", "r²SCAN+rVV10 single points for the adatom's vibrations in the DFT code, 2 runs (141 atoms): 591 to 637 s each on 16 vCPUs (AMD EPYC 9755, Intel Xeon 6975P-C).", "rev-vdW-DF2 relaxation of a clean slab, 2 runs (140 atoms): 38 to 156 s each on 16 vCPUs (AMD EPYC).", "rev-vdW-DF2 single point of a clean slab, with the search for lower states, in the DFT code (140 atoms): 111 s on 16 vCPUs (AMD EPYC).", "rev-vdW-DF2 states of a free atom in the DFT code (1 atoms): 44 s on 8 vCPUs (AMD EPYC).", "rev-vdW-DF2 points that settle a minimum, and its search for lower states, in the DFT code, 2 runs (141 atoms): 281 to 1,409 s each on 16 vCPUs (AMD EPYC, Intel Xeon).", "rev-vdW-DF2 points that settle a saddle, and its search for lower states, in the DFT code (141 atoms): 3,673 s on 16 vCPUs (AMD EPYC).", "PBEsol relaxation of a clean slab, 2 runs (140 atoms): 20 to 128 s each on 16 vCPUs (AMD EPYC).", "PBEsol single point of a clean slab, with the search for lower states, in the DFT code (140 atoms): 84 s on 16 vCPUs (AMD EPYC).", "PBEsol states of a free atom in the DFT code (1 atoms): 22 s on 8 vCPUs (AMD EPYC).", "PBEsol points that settle a minimum, and its search for lower states, in the DFT code, 2 runs (141 atoms): 314 to 820 s each on 16 vCPUs (AMD EPYC, Intel Xeon).", "PBEsol points that settle a saddle, and its search for lower states, in the DFT code (141 atoms): 828 s on 16 vCPUs (AMD EPYC).", "HSE06+D3(BJ) single point of a clean slab, with the search for lower states, in the DFT code (140 atoms): 36 s on one H200.", "HSE06+D3(BJ) states of a free atom in the DFT code (1 atoms): 63 s on 8 vCPUs (AMD EPYC).", "HSE06+D3(BJ) single point of a clean slab, for its band edges, in the DFT code (140 atoms): 9 s on one H200.", "HSE06+D3(BJ) single points, with the search for lower states, in the DFT code (141 atoms): 127 s on one H100."]}